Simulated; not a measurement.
{"formula": "Pd3Se", "space_group": "Cmcm", "property": "orbital make-up of the electronic states", "method": {"name": "r²SCAN, with Löwdin's projections of the states", "program": "our DFT code", "known_error": "In our tests on 61 crystals, our DFT code and VASP agreed within 0.05 eV on a centre and 1 point on a share nine times in ten, but another choice of orbitals often changes a share by 10 to 60% of itself, and typically moves a centre by 0.1 eV, or by 0.3 for an early metal's d and 0.7 for a metal's p."}, "notes": ["Our DFT code projects the states on free atoms' orbitals, made orthogonal by Löwdin's method, and our own script averages over energy, so counts and shares are approximate.", "A shell's centre is the mean energy of the middle 80% of its filled states, over all its element's atoms, and its marks are the means around their 10% and 90% points. Its count includes its share of the bonds, so a formally empty shell has one too.", "Energies are from the Fermi level, and states are counted down to −12 eV, or −17 for Se 4p. A shell may have gaps between its marks, so its centre is a mean and needn't be a level. Weight in a distant band can pull a mark far out, and the centre too.", "Densities of states are of both spins, and are converged to about 5%, except beside narrow peaks and in dips. Those at the Fermi level are averaged over about 0.1 eV, so beside a steep edge they take in its tail.", "The rest of the states lies in shells that aren't named, such as most elements' outer s, or in no orbital, as between the atoms. Most metals' empty p shells aren't projected on, so their neighbours' counts and shares take in part of that weight.", "These states are calculated without spin–orbit coupling, which would split Se 4p."], "values": {"filled_shells": {"Pd 4d": {"electrons_per_atom": 9.3, "centre_eV": -2.42, "lower_mark_eV": -4.6, "upper_mark_eV": -0.8}, "Se 4p": {"electrons_per_atom": 4.2, "centre_eV": -5.14, "lower_mark_eV": -7.0, "upper_mark_eV": -1.0}}, "states_at_the_fermi_level_per_eV_per_atom": 0.26, "mean_states_per_eV_per_atom_in_ranges_from_the_fermi_level": {"−1.5 to 0 eV": 1.47, "−0.3 to 0 eV": 0.48, "0 to 0.3 eV": 0.33, "0 to 1.5 eV": 0.34}, "shares_at_the_fermi_level_percent": {"Pd 4d": 67, "Se 4p": 21, "the rest": 12}, "states_at_the_fermi_level_per_eV_per_atom_of_its_element": {"Pd 4d": 0.23, "Se 4p": 0.22}}, "structure": {"cell": {"a": 7.689, "b": 5.586, "c": 6.205}, "sites": [["Pd", "4a", 0, 0, 0], ["Pd", "8g", 0.1978, 0.3225, 0.25], ["Se", "4c", 0, 0.6691, 0.25]], "relaxed_in": "r²SCAN", "starting_structure": "a calculated one from the Alexandria database"}, "ground_state": {"method": "r²SCAN", "program": "our DFT code", "energy_above_hull_meV_per_atom": 20, "magnetic_order": "none"}, "notes_on_the_results": {"notes": ["Within 1.5 eV of the Fermi level the density of states, per eV and atom and averaged over about 0.1 eV, is highest (2.38) at −1.25 eV. Within 1.5 eV of the Fermi level it is lowest (0.12) at the upper end of that range."]}, "run_times": {"this_property": ["Our DFT code, r²SCAN single point with density of states (8 atoms, 384 k-points, 2,475-point k-mesh for the density of states): 17 s on 16 vCPUs (AMD EPYC)."]}}